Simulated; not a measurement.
{"formula": "NaTiBr4", "space_group": "P2/m", "property": "effective masses", "method": {"name": "r²SCAN+U+rVV10 without spin–orbit coupling or phonons, as the bare bands' conductivity masses, averaged over each edge's carriers at 300 K", "program": "The DFT code and BoltzTraP2 26.3.1"}, "notes": ["The layers lie in the bc plane.", "A carrier's mass is the harmonic mean over directions.", "The distance to the next band is the least at one k-point, among the states within 0.1 eV of the edge.", "A density-of-states mass is that of one band with both spins which would hold as many carriers.", "The moments are held in their order, which a real crystal may have lost at 300 K. Another order, even of nearly the same energy, can halve or double a heavy mass.", "Values are capped at 50 mₑ. A heavier mass is only rough, and the interpolation's noise can make it far too light.", "These masses can depend strongly on the U, and with the same U two codes differed by a quarter in one of our tests. Real carriers in such a crystal may hop as small polarons, which are left out.", "Coordinates of k are in the reciprocal axes of the conventional cell.", "The remaining notes are on the crystal's structure and ground state.", "In our tests on five chlorides and bromides, the gap in r²SCAN with a U was up to 1.5 eV too narrow.", "r²SCAN+U+rVV10 can choose the wrong magnetic order, or give one to a crystal that really has none.", "A U can give moments to a compound with one d electron that really has none, as it does the metal SrVO₃, and VO₂, whose ions really pair."], "caution": "Some of these results are doubtful; see the notes after them.", "structure": {"cell": {"a": 6.166, "b": 3.91, "c": 7.045, "beta": 91.65}, "sites": [["Na", "1a", 0, 0, 0], ["Ti", "1f", 0, 0.5, 0.5], ["Br", "2m", 0.2383, 0, 0.3586], ["Br", "2n", 0.2464, 0.5, 0.7949]], "relaxed_in": "r²SCAN+U+rVV10 (U = 1.4 eV on Ti)", "starting_structure": "a calculated one from the Alexandria database"}, "values": {"electron_mass_mₑ": 15, "electron_masses_by_direction_mₑ": {"along b": 8.4, "at 17° from the normal to the ab plane": 18, "at 17° from a": 36}, "electron_mass_within_layers_mₑ": 12, "electron_density_of_states_mass_mₑ": 12, "effective_density_of_conduction_states_at_300_K_per_cm3": 1.1e+21, "conduction_bottom_at": "zone-boundary point k = (0.5, 0.5, 0)", "distance_to_the_next_conduction_band_of_its_spin_eV": 0.0, "distance_to_the_conduction_bottom_of_the_other_spin_eV": 0.61, "hole_mass_mₑ": 4.5, "hole_masses_by_direction_mₑ": {"along b": 1.6, "at 4° from a": "over 50", "at 4° from the normal to the ab plane": "over 50"}, "hole_mass_within_layers_mₑ": 3.0, "hole_density_of_states_mass_mₑ": 8.8, "effective_density_of_valence_states_at_300_K_per_cm3": 6.6e+20, "valence_top_at": "near k = (0.46, 0.27, −0.51)", "distance_to_the_next_valence_band_of_its_spin_eV": 0.68, "distance_to_the_valence_top_of_the_other_spin_eV": 0.69}, "ground_state": {"method": "r²SCAN+U+rVV10", "program": "dft", "energy_above_hull_meV_per_atom": 15, "magnetic_order": "ferromagnetic", "kind_of_order_is_decided_in_this_method": false}, "notes_on_the_results": {"notes": ["Holes, whose edge lies at a point near k = (0.46, 0.27, −0.51): 1.56 mₑ along b, 58 at 4° from a and 80 at 4° from the normal to the ab plane, with a harmonic mean of 4.46. Within the layers the mass runs from 1.56 mₑ along b to 79 along c, with a harmonic mean of 3.05, or 3.02 with the heavier counted as 50. Their density-of-states mass, that of one band with both spins which would hold as many carriers as all their valleys do, is 8.84 mₑ. At the edge's own wavevector, the next band of its spin lies 1.10 eV lower. Among the states within 0.1 eV of the edge, that vertical distance falls to about 0.68 eV. The other spin's edge lies about 0.69 eV lower.", "HSE06 puts the conduction bottom at zone-boundary point k = (0, 0.5, 0.5), so the electrons' masses may differ from these.", "The remaining notes are on the crystal's structure and ground state.", "The magnetic order is undecided, since the lowest states are too close to rank with confidence."], "on_the_method": {"known_error": "We have no test on magnets or on bands as narrow as its electrons' and holes', whose masses depend strongly on the functional and the U, and whose real carriers often hop as small polarons."}}, "run_times": {"this_property": ["r²SCAN+U+rVV10 single point with band energies, 6 runs (6 atoms, 224 k-points, spin-polarised): from 4 s (bands at 1 k-point) to 25 s (bands at 320 k-points) on 16 vCPUs, summing to 77 s.", "BoltzTraP2, band interpolation and Boltzmann transport (6 atoms, 3 bands, 609 irreducible k-points): 6 s on 4 vCPUs (AMD EPYC).", "Together these used 21 vCPU-minutes."]}}